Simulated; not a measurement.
{"formula": "MgAg14Sn", "space_group": "P4/mmm", "property": "optical response and colour of a metal", "method": {"name": "r²SCAN", "program": "dft", "known_error": "In our tests on 21 metals, its reflectance near 633 nm missed the measured one by 4 percentage points in the median, but by 19 to 28 in copper, TiN and AuAl₂, and in an earlier test by 38 in VN."}, "notes": ["The spectrum is that of independent particles, without local fields or spin–orbit coupling. The free electrons' damping isn't calculated, but taken as 0.1 eV. The transitions between bands are smeared by 0.1 eV, and their lifetimes, which would smooth peaks and dips, are left out.", "A reflectance is a flat surface's at normal incidence, and the colour is that of its mirror reflection in daylight. They and ε are means over polarisations. The film is free-standing and has that mean ε, and the sunlight is AM1.5G. The sphere is far smaller than the wavelength, and a value for a range is a mean over photon energy.", "r²SCAN puts the filled d bands of Ag too high, so any transitions from them begin too low, in a true metal by some tenths of an eV.", "The lowest plasmon is taken as the first energy at which ε₁ rises through zero with an ε₂ under 2, or under 5 if that zero is sharp.", "The remaining notes are on the crystal's structure and ground state.", "r²SCAN puts grey tin, the reference for Sn, about 0.1 eV per atom too far below white tin, the metal (against the real difference in Mehl et al., arXiv:2010.07168). So a metal's formation energy can be about 0.1 eV too high for each Sn atom, as our fit to measured intermetallics also finds, with a wide scatter. That changes its energy above the hull only where elemental Sn is a competing phase."], "values": {"unscreened_plasma_energy_of_free_electrons_eV": 6.71, "polarisation_of_plasmon_and_onset": "none, as they are those of the mean ε", "lowest_plasmon_eV": null, "interband_onset_eV": null, "reflectance_percent": {"450 nm": 75, "550 nm": 82, "633 nm": 87, "650 nm": 88}, "permittivity_at_633_nm": {"ε1": -18, "ε2": 6.0}, "interband_ε2": {"0.5 eV": 128, "0.75 eV": 62, "1 eV": 31, "1.25 eV": 15, "1.5 eV": 9.1, "2 eV": 5.2, "3 eV": 4.2, "5 eV": 3.5}, "plasmonic_quality_−ε1/ε2_at_633_nm": 3.1, "colour_CIELAB": {"L*": 93, "a*": 0, "b*": 7, "C*": 7}, "sunlight_absorbed_by_an_opaque_piece_percent": 15, "daylight_through_a_10_nm_film_percent": 42, "width_of_hyperbolic_range_eV": 0.0, "absorption_of_a_small_sphere_in_water_um2_per_um3": {"400 to 700 nm": 29, "700 to 1350 nm": 1.2}, "mean_interband_ε2_from_800_to_2500_nm": 42}, "structure": {"cell": {"a": 5.847, "c": 8.281}, "sites": [["Mg", "1a", 0, 0, 0], ["Ag", "1b", 0, 0, 0.5], ["Ag", "1d", 0.5, 0.5, 0.5], ["Ag", "2e", 0, 0.5, 0.5], ["Ag", "2f", 0, 0.5, 0], ["Ag", "8r", 0.2472, 0.2472, 0.2535], ["Sn", "1c", 0.5, 0.5, 0]], "relaxed_in": "r²SCAN", "starting_structure": "a calculated one from the Alexandria database"}, "ground_state": {"method": "r²SCAN", "program": "dft", "energy_above_hull_meV_per_atom": 13, "magnetic_order": "none"}, "notes_on_the_results": {"notes": ["The free electrons' plasma energy is 6.71 eV (6.7 across c and 6.8 along c). The mean ε₁ first rises through zero at 7.10 eV, but with an ε₂ of 2.2 that is too damped to count as a plasmon. With such a loss a zero counts only if its width is under a fifth of its energy, and this one's width is more than that energy. The mean ε has no plasmon up to 22 eV.", "Up to 8 eV, the mean ε₂ of the transitions between bands has a local peak of 4.8 at 4.2 eV. It is already over 1 at 0.3 eV, the lowest energy that is looked at, so no onset is given.", "At 633 nm, depending on the polarisation, it reflects 86% across c and 89% along c, a contrast of 3 points.", "Between 0.5 and 5 eV, a small sphere of it in water absorbs with its most prominent peak at 3.36 eV, where its cross-section for each volume is 95 μm² per μm³ and ε is −3.3 + 3.6i. By 5 eV that cross-section has risen further, to 115. The sphere's plasmon needs ε₁ near −3.5 and a small ε₂."]}, "run_times": {"this_property": ["r²SCAN single point with independent-particle optics (16 atoms, 216 k-points, 231 bands, k·p interpolation between the k-points): 4.7 min on 4 vCPUs (Intel Xeon)."]}}